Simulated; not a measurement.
{"formula": "BaAu4As2", "space_group": "C2/m", "property": "orbital make-up of the electronic states", "method": {"name": "r²SCAN+rVV10, with Löwdin's projections of the states", "program": "our DFT code", "known_error": "In our tests on 61 crystals, our DFT code and VASP agreed within 0.05 eV on a centre and 1 point on a share nine times in ten, but another choice of orbitals often changes a share by 10 to 60% of itself, and typically moves a centre by 0.1 eV, or by 0.3 for an early metal's d and 0.7 for a metal's p."}, "notes": ["Our DFT code projects the states on free atoms' orbitals, made orthogonal by Löwdin's method, and our own script averages over energy, so counts and shares are approximate.", "A shell's centre is the mean energy of the middle 80% of its filled states, over all its element's atoms, and its marks are the means around their 10% and 90% points. Its count includes its share of the bonds, so a formally empty shell has one too.", "Energies are from the Fermi level, and states are counted down to −12 eV, or −17 for Ba 5p, As 4s and As 4p. A shell may have gaps between its marks, so its centre is a mean and needn't be a level. Weight in a distant band can pull a mark far out, and the centre too.", "Densities of states are of both spins, and are converged to about 5%, except beside narrow peaks and in dips. Those at the Fermi level are averaged over about 0.1 eV, so beside a steep edge they take in its tail.", "The rest of the states lies in shells that aren't named, such as most elements' outer s, or in no orbital, as between the atoms. Most metals' empty p shells aren't projected on, so their neighbours' counts and shares take in part of that weight.", "The empty d shell of Ba is projected on for the shares, and not for the counts.", "The d shell of Ba is wide enough to take in part of the neighbours' states, so its weight at the Fermi level can be too high.", "These states are calculated without spin–orbit coupling, which would split Au 5d and Ba 5p."], "structure": {"cell": {"a": 8.921, "b": 6.656, "c": 6.311, "beta": 116.57}, "sites": [["Ba", "2a", 0, 0, 0], ["Au", "4h", 0, 0.2084, 0.5], ["Au", "4i", 0.2918, 0, 0.7329], ["As", "4i", 0.4169, 0, 0.2061]], "relaxed_in": "r²SCAN+rVV10", "starting_structure": "a calculated one from the Alexandria database"}, "values": {"filled_shells": {"Ba 5p": {"electrons_per_atom": 6.0, "centre_eV": -13.76, "lower_mark_eV": -13.9, "upper_mark_eV": -13.2}, "Au 5d": {"electrons_per_atom": 9.6, "centre_eV": -4.49, "lower_mark_eV": -6.0, "upper_mark_eV": -2.8}, "As 4s": {"electrons_per_atom": 1.8, "centre_eV": -11.05, "lower_mark_eV": -12.5, "upper_mark_eV": -3.7}, "As 4p": {"electrons_per_atom": 3.9, "centre_eV": -3.37, "lower_mark_eV": -6.4, "upper_mark_eV": -0.6}}, "states_at_the_fermi_level_per_eV_per_atom": 0.25, "mean_states_per_eV_per_atom_in_ranges_from_the_fermi_level": {"−1.5 to 0 eV": 0.41, "−0.3 to 0 eV": 0.26, "0 to 0.3 eV": 0.25, "0 to 1.5 eV": 0.36}, "shares_at_the_fermi_level_percent": {"As 4p": 52, "Au 5d": 21, "Ba 5d": 9, "As 4s": 2, "the rest": 17}, "states_at_the_fermi_level_per_eV_per_atom_of_its_element": {"Ba 5d": 0.15, "Au 5d": 0.089, "As 4s": 0.018, "As 4p": 0.45}}, "ground_state": {"method": "r²SCAN+rVV10", "program": "our DFT code", "energy_above_hull_meV_per_atom": 130, "magnetic_order": "none"}, "notes_on_the_results": {"notes": ["Within 1.5 eV of the Fermi level the density of states, per eV and atom and averaged over about 0.1 eV, is highest (0.54) at the lower end of that range. Within 1.5 eV of the Fermi level it is lowest (0.20) at the upper end of that range."]}, "run_times": {"this_property": ["Our DFT code, r²SCAN+rVV10 single point with density of states, 2 runs (7 atoms, 7×7×7 k-mesh, 2,028-point k-mesh for the density of states): 32 to 48 s each on 16 vCPUs (AMD EPYC).", "Of these, the runs added for the analysis of the shells (methods run: r²SCAN+rVV10) used 13 vCPU-minutes.", "Of these, the runs added for the analysis of the Fermi level (methods run: r²SCAN+rVV10) used 8.5 vCPU-minutes.", "A calculation may also rest on runs that weren't added for it."]}}